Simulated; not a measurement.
{"formula": "Rb3V3O8", "space_group": "P-3m1", "property": "relaxed structure and formation energy", "method": {"name": "r²SCAN+U (U = 1 eV on V)", "program": "dft", "known_error": "On oxides and halides with a U in our tests, it missed measured formation enthalpies by 0.03 eV per atom and volumes by 1% on average. Its competing phases and elements may have used any of our builds. Put on one zero, their energies agreed within 0.13 meV per atom in nine of ten, but about one magnetic run in fifty ended in another state."}, "notes": ["A learned potential took the relaxation's first steps, and DFT finished it. No distortion of lower symmetry was looked for, except any that an order of spins or orbitals brings, so the crystal may be unstable against one.", "The hull is built from a list of measured and predicted phases of these elements, in the same method. Most of those were relaxed by a learned potential and then loosely by DFT, which in a few left the potential's cell as it was.", "The energies of the metals with a U, and of O₂, F₂ and Cl₂, each have a shift that is fitted to measured formation enthalpies.", "A label such as Rb1 counts that element's sites, in the structure's order.", "The formation energy is relative to bcc Rb, V's fitted energy and O₂'s fitted energy.", "Our list of phases has no other structure of this formula, so none was compared.", "Its gap is called direct or indirect in the zone of the magnetic cell, which is twice as large as the crystal's primitive cell and folds its bands.", "In our tests on oxides, the gap in r²SCAN with a U missed measured ones by 0.5 eV on average, and was about as often too wide as too narrow.", "r²SCAN+U can choose the wrong magnetic order, or give one to a crystal that really has none."], "caution": "Some of these results are doubtful; see the notes after them.", "values": {"formation_energy_eV_per_atom": -2.429, "energy_above_hull_meV_per_atom": 0, "band_gap_eV": 1.43, "gap_is_direct": true, "least_direct_gap_eV": 1.43, "density_g_per_cm3": 4.04, "volume_Å3_per_atom": 15.77, "magnetic_order": "antiferromagnetic", "kind_of_order_is_decided_in_this_method": true, "net_moment_μB_per_formula_unit": 0.0, "dimensions_of_bonding": 3, "is_polar": false, "nearest_neighbours_Å": {"V–O": 1.65, "Rb–O": 2.75}, "neighbours": {"Rb1": "12 O (6 at 3.20 and 6 at 3.35 Å)", "Rb2": "7 O (1 at 2.75 and 6 at 2.91 Å) [3 more O at 3.26 Å]", "V1": "6 O at 2.02 Å [VO₆ octahedron]", "V2": "4 O (1 at 1.65 and 3 at 1.74 Å) [VO₄ tetrahedron]", "O1": "1 V at 1.65 Å and 4 Rb (1 at 2.75 and 3 at 3.35 Å)", "O2": "2 V at 1.74 and 2.02 Å (164° apart) and 4 Rb (2 at 2.91, 1 at 3.20 and 1 at 3.26 Å)"}, "shortest_distances_of_other_pairs_Å": {"Rb–V": 3.31, "V–V": 3.72, "Rb–Rb": 3.99}, "lowest_mixture_of_other_formulas": [{"formula": "Rb5V3O10", "space_group": "P4_12_12", "share_of_atoms": 0.643, "formation_energy_eV_per_atom": -2.4, "structure_is_from": "the Materials Project"}, {"formula": "Rb2V4O9", "space_group": "P4_2/m", "share_of_atoms": 0.268, "formation_energy_eV_per_atom": -2.466, "structure_is_from": "the Materials Project"}, {"formula": "V2O3", "space_group": "C2/c", "share_of_atoms": 0.089, "formation_energy_eV_per_atom": -2.517, "structure_is_from": "the Materials Project"}], "energy_above_that_mixture_meV_per_atom": 0}, "structure": {"cell": {"a": 5.727, "c": 7.773}, "sites": [["Rb", "1a", 0, 0, 0], ["Rb", "2d", "1/3", "2/3", 0.2869], ["V", "1b", 0, 0, 0.5], ["V", "2d", "1/3", "2/3", 0.7206], ["O", "2d", "1/3", "2/3", 0.9334], ["O", "6i", 0.1675, 0.8325, 0.6488]], "relaxed_in": "r²SCAN+U (U = 1 eV on V)", "before_relaxation": {"source": "a guess, made by putting other elements into another crystal's structure, and relaxing or resizing it with learned potentials", "space_group": "P-3m1", "cell": {"a": 5.725, "c": 7.816}, "sites": [["Rb", "1a", 0, 0, 0], ["Rb", "2d", "1/3", "2/3", 0.2826], ["V", "1b", 0, 0, 0.5], ["V", "2d", "1/3", "2/3", 0.7176], ["O", "2d", "1/3", "2/3", 0.9314], ["O", "6i", 0.1668, 0.8332, 0.6454]]}}, "notes_on_the_results": {"notes": ["Through its 6 O, V1 shares corners with 6 V (V–O–V 164°). Through its 4 O, V2 shares corners with 3 V (V–O–V 164°). That count leaves out Rb.", "The relaxed crystal is itself among the listed phases, one built by analogy with a form of K₃V₃O₈.", "Occupations of the d shells' natural orbitals, out of 1 for each spin, with U = 1 eV on V: V1, majority 0.96 × 2, 0.23 × 2, 0.14 and minority 0.20 × 2, 0.10, 0.08 × 2; V2, majority 0.37, 0.34 × 2, 0.32, 0.30 and minority 0.37, 0.34 × 2, 0.31, 0.29.", "The electrons with a U may settle in several states, and this is the lowest that a search found in this cell."]}, "run_times": {"relaxation_and_ground_state": ["The learned potential PET-OMat, first guess at the structure, which DFT may not use (14 atoms): 10 s on 4 vCPUs (AMD EPYC).", "r²SCAN+U single point, 9 runs: from 4 s (14 atoms, 36 k-points, light settings) to 18 s (28 atoms, 16 k-points, spin-polarised, light settings) on 4 vCPUs, summing to 1.8 min.", "r²SCAN+U single point, 4 runs (spin-polarised): from 11 s (14 atoms, 240 k-points) to 71 s (28 atoms, 144 k-points) on 16 vCPUs (Intel Xeon), summing to 1.9 min.", "r²SCAN+U search for the lowest filling of the orbitals, 2 runs (spin-polarised, light settings): 14 s (28 atoms, 9 k-points) and 77 s (14 atoms, 18 k-points) on 4 vCPUs (AMD EPYC).", "r²SCAN+U relaxation (14 atoms, 48 k-points, spin-polarised, 6 steps): 11 s on 16 vCPUs (Intel Xeon).", "r²SCAN+U single point with band energies, 3 runs (28 atoms, 144 k-points, spin-polarised): from 51 s (bands at 15 k-points) to 86 s (bands at 75 k-points) on 16 vCPUs (Intel Xeon), summing to 3.1 min.", "Together these used 98 vCPU-minutes."]}}